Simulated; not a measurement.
{"formula": "Fe5Ni", "space_group": "Cmmm", "property": "magnetocrystalline anisotropy and orbital moments", "method": {"name": "r²SCAN with spin–orbit coupling, in the projected form, by second variation, summed by tetrahedra", "program": "dft", "known_error": "On 20 ferromagnetic metals in our tests, given their measured structures and orders, it had the measured easy direction for 16 and the anisotropy constant within a factor of two for 10, but another order can reverse its sign. r²SCAN has no unique form for spins that can tilt. On 60 random magnets with small cells, in the DFT code but with smearing, older PAW data and coarser k-meshes, the spin–orbit part in its multicollinear form, which we trust less, differed from the projected form's by a median of 21%, and had the other sign for 6. In the projected form, second variation came within 10% of self-consistent runs for 56 of the 58 of those that had both."}, "notes": ["These values belong to the calculated collinear order, which may well not be the real one, and another order would have others.", "The anisotropy field is 2K/M, the magnetic hardness is √(K/μ₀M²), and the bound on the energy product is for a coercivity as large as that field.", "The anisotropy is for 0 K, and includes the dipolar energy. We haven't tested the orbital moments against measurements.", "An element's sites are numbered as they come in the structure.", "The remaining notes are on the crystal's structure and ground state.", "r²SCAN puts the magnetic metals Cr, Fe and Co too low in energy beside many of their compounds, so one that has been made can seem unstable, most of all where that element is among its competing phases.", "r²SCAN can give a metal moments that are too large, or that the real one lacks, and can choose the wrong order."], "values": {"anisotropy_constant_MJ_per_m3": 0.16, "anisotropy_energy_meV_per_magnetic_atom": 0.012, "easy_axis": "b", "hard_axis": "c", "direction_is_clear_of_the_k_point_error": true, "anisotropy_field_T": 0.17, "magnetic_hardness_parameter": 0.19, "bound_on_the_energy_product_kJ_per_m3": 301, "spin_magnetisation_T": 2.43, "orbital_moments_μB": {"spins along b": {"Fe1": 0.05, "Fe2": 0.048, "Fe3": 0.051, "Ni": 0.064}, "spins along a": {"Fe1": 0.052, "Fe2": 0.046, "Fe3": 0.05, "Ni": 0.067}}}, "structure": {"cell": {"a": 2.873, "b": 12.098, "c": 4.013}, "sites": [["Fe", "2a", 0, 0, 0], ["Fe", "4i", 0, 0.3334, 0], ["Fe", "4j", 0, 0.1662, 0.5], ["Ni", "2c", 0.5, 0, 0.5]], "relaxed_in": "r²SCAN", "starting_structure": "a calculated one from the Alexandria database"}, "ground_state": {"method": "r²SCAN", "program": "dft", "energy_above_hull_meV_per_atom": 8, "magnetic_order": "ferromagnetic"}, "notes_on_the_results": {"notes": ["Spin–orbit coupling is added to the collinear state by second variation. In r²SCAN the spin moments within atomic spheres are Fe1 3.01, Fe2 2.71, Fe3 2.89, Ni 1.03 μB. The magnetic atoms are taken to be those of Fe1, Fe2, Fe3 and Ni.", "The easiest direction is b. Spins along a cost 0.0117 meV per magnetic atom more, and along c, the hardest, 0.0205. The barrier between the first two is K = 0.161 MJ/m³, to within about 0.019 from the k-points and how they are summed.", "In meV per magnetic atom, the energy along a less that along b is made of +0.0127 from spin–orbit coupling in second variation with smearing, +0.0015 from removing the smearing and −0.0025 from the dipolar fields between the atoms (without a sample's shape). Half the change in each element's spin–orbit energy is Fe +0.0202, Ni −0.0078. That splits what two elements cause together equally between them, and would add up to the first part if second order were exact.", "Orbital moments are means over a site's atoms, projected on orthogonalised (Löwdin) atomic orbitals, in second variation, and positive where parallel to the atom's spin.", "The dipolar part is summed over the spin density of the run without spin–orbit coupling. It leaves out each atom's field on itself, taking an atom to be all the points that lie nearest to it. With touching spheres as the atoms, it would be −0.0024 meV per magnetic atom, in place of −0.0025.", "In its projected form, r²SCAN sees the spin density only along the direction that is being tested, so a tilt of the spins away from that direction has no exchange field.", "The finest k-mesh has 5,400 points. The directions' energies are summed on it by tetrahedra, which have no smearing but converge more slowly with the k-mesh. The density, the spin and orbital moments and the elements' shares have a Gaussian smearing of 0.1 eV. The PAW data and the cutoff, of 561 eV, are the defaults of the DFT code."]}, "run_times": {"this_property": ["r²SCAN single point (6 atoms, 675 k-points, spin-polarised): 22 s on 4 vCPUs (Intel Xeon).", "NumPy and SciPy, dipolar sum over the spin density: 3 s on 4 vCPUs (Intel Xeon).", "r²SCAN single point with force-theorem magnetic anisotropy, continued from the converged state (6 atoms, 675 k-points, 5,400-point k-mesh for the non-self-consistent bands, spin-polarised): 3.6 min on 4 vCPUs (Intel Xeon).", "Together these used 16 vCPU-minutes."]}}